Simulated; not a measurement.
{"formula": "Zr5Ga2Sb", "space_group": "I4/mcm", "property": "Mössbauer parameters", "of": {"nucleus": "121Sb"}, "method": {"name": "r²SCAN", "program": "dft", "known_error": "In our tests its isomer shifts missed 16 measured ones by 0.5 mm/s on average, and its quadrupole couplings missed 83 measured ones of various elements, three of them Sb's, by 10% in the median."}, "notes": ["The parameters are for atoms at rest. Velocities are for the γ ray of 37.13 keV. The coupling is eQVzz, for the ground level's tabulated quadrupole moment Q of −543 mb (Stone, IAEA, INDC(NDS)-0833, 2021).", "The isomer shift is against InSb, from the density at the nucleus by a straight line that is fitted to the measured shifts of 16 sites. In our tests that line put InSb itself at +0.47 mm/s, and not at zero. How well it ranks similar crystals hasn't been tested.", "Spin–orbit coupling is left out, which can move the gradients at and beside Sb. In our tests it moved some heavy elements' by next to nothing, and Bi's in Bi₂Se₃ by over half."], "values": {"sites": {"Sb": {"isomer_shift_mm_per_s": 2.37, "quadrupole_coupling_mm_per_s": -1.28, "Vzz_1e21_V_per_m2": 2.92, "asymmetry": 0, "Vzz_axis": "along c (towards a neighbouring Zr)"}}}, "structure": {"cell": {"a": 7.268, "c": 12.63}, "sites": [["Zr", "4c", 0, 0, 0], ["Zr", "16l", 0.1604, 0.6604, 0.1485], ["Ga", "8h", 0.3653, 0.8653, 0], ["Sb", "4a", 0, 0, 0.25]], "relaxed_in": "r²SCAN", "starting_structure": "a calculated one from the Alexandria database"}, "ground_state": {"method": "r²SCAN", "program": "dft", "energy_above_hull_meV_per_atom": 25, "magnetic_order": "none"}, "notes_on_the_results": {"notes": ["By Löwdin's projections, Sb's valence shell holds 1.45 s and 3.73 p electrons, of which the p orbital along the axis of Vzz holds 1.24 electrons, and the two across it 1.25 each on average. These counts move charge from anions to cations, so they compare only between sites with like neighbours, and to about 0.03 electron. In our tests an imbalance of under 0.2 electron followed the gradient poorly. In a few test crystals an s electron was worth about −19 mm/s of shift, and a p electron +1."]}, "run_times": {"this_property": ["r²SCAN single point with electric field gradients (16 atoms, 600 k-points): 15 s on 16 vCPUs (AMD EPYC).", "r²SCAN single point with electric field gradients (16 atoms, 256 k-points): 29 s on 4 vCPUs (AMD EPYC).", "r²SCAN single point (16 atoms, 256 k-points): 47 s on 4 vCPUs (AMD EPYC).", "Together these used 9.1 vCPU-minutes."]}}